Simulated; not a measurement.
{"formula": "CsUO3", "space_group": "Pm-3m", "property": "altermagnetism and spin splitting", "method": {"name": "r²SCAN+U (U = 1 eV on uranium)", "program": "dft", "known_error": "Its classing of a given order agreed with a second analysis for all 137 antiferromagnets in our tests, so it is as sure as the calculated order and structure."}, "notes": ["In the calculated order, spins are opposed in all of the U–U pairs at 4.39 Å and in none at 6.21 Å. The real crystal's pattern can be another.", "The values leave out spin–orbit coupling.", "The remaining notes are on the crystal's structure and ground state.", "The moments on uranium are the spins alone, without the orbital moment, which opposes the spin and is usually as large or larger. The real moments on uranium, and their order, may be quite different, or they may vanish.", "In our tests on UO₂, CeO₂ and CeF₃, the gap in r²SCAN+U was about 1 to 3 eV too narrow (against the measured gaps in Chen and Kaltsoyannis, J. Phys. Chem. C 126, 11426, 2022; Lukens et al., Chemical Science, 2023; and Itoh et al., Journal of Luminescence, 2009).", "With spin–orbit coupling a gap in r²SCAN+U is usually too narrow, so it needn't be nearer the real one than the gap without.", "r²SCAN+U can choose the wrong magnetic order, or give one to a crystal that really has none."], "values": {"is_altermagnet": false, "largest_spin_moment_within_a_sphere_μB": 0.96}, "structure": {"cell": {"a": 4.39}, "sites": [["Cs", "1a", 0, 0, 0], ["U", "1b", 0.5, 0.5, 0.5], ["O", "3c", 0, 0.5, 0.5]], "relaxed_in": "r²SCAN+U (U = 1 eV on uranium)", "starting_structure": "a calculated one from the Materials Project"}, "ground_state": {"method": "r²SCAN+U", "program": "dft", "energy_above_hull_meV_per_atom": 0, "magnetic_order": "antiferromagnetic"}, "notes_on_the_results": {"notes": ["It isn't an altermagnet, since a translation takes one spin's atoms to the other's, which makes the two spins' bands the same at every k-point. None of the orders that were searched is one."]}}